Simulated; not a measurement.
{"formula": "Li2ScO2F", "space_group": "Pmmn", "property": "spin–orbit splittings at the band edges", "method": {"name": "r²SCAN with spin–orbit coupling", "program": "dft", "known_error": "In our tests on 11 semiconductors with no atom heavier than tellurium, r²SCAN's split-off energies were typically 5% under the measured ones (in Carrier and Wei, arXiv:cond-mat/0403409), while its gaps are usually too narrow, and its spin splittings have had only one test against measurement (Sakano et al., arXiv:1205.3005)."}, "notes": ["The bands, and so the gap, were made self-consistent with spin–orbit coupling, with no atom moved.", "The crystal has an inversion, which with time reversal keeps every level twofold, so no band's spins are split.", "Coordinates of k are in the reciprocal axes of the conventional cell.", "The remaining notes are on the crystal's structure and ground state.", "The gap in r²SCAN is typically 20 to 30% too narrow, by our tests."], "structure": {"origin_choice": 2, "cell": {"a": 3.065, "b": 4.119, "c": 9.089}, "sites": [["Li", "2a", 0.25, 0.25, 0.0814], ["Li", "2a", 0.25, 0.25, 0.7831], ["Sc", "2a", 0.25, 0.25, 0.3951], ["O", "2b", 0.25, 0.75, 0.433], ["O", "2b", 0.25, 0.75, 0.7532], ["F", "2b", 0.25, 0.75, 0.0778]], "relaxed_in": "r²SCAN", "starting_structure": "a calculated one, made by putting other elements into a structure from the Materials Project or the Crystallography Open Database and relaxing it with the learned potential PET-OMat"}, "values": {"r²SCAN_gap_without_the_coupling_eV": 4.95, "r²SCAN_gap_with_the_coupling_eV": 4.94, "valence_top_at": "zone-boundary point k = (0, 0, 0.5)", "conduction_bottom_at": "Γ", "valence_spin_splitting_meV": 0, "valence_spin_splitting_coefficient_α_eV_Å": 0, "conduction_spin_splitting_meV": 0, "conduction_spin_splitting_coefficient_α_eV_Å": 0}, "ground_state": {"method": "r²SCAN", "program": "dft", "energy_above_hull_meV_per_atom": 35, "magnetic_order": "none"}, "notes_on_the_results": {"notes": ["Without the coupling, neither edge is a threefold level that lies clear of the other bands, so no split-off energy is given."]}, "run_times": {"this_property": ["r²SCAN+SOC single point with band energies (12 atoms, 80 k-points, with a search for the band edges over many further k-points): 7 s on 16 vCPUs (Intel Xeon)."]}}